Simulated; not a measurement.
{"formula": "TiV2Pt", "space_group": "P4_2/mmc", "property": "magnetic ground state among collinear orders", "method": {"name": "r²SCAN", "program": "dft", "known_error": "On metals of V to Ni other than oxides and halides in our tests, it told rightly whether a magnet has a net moment or is an antiferromagnet in 82 of 96, made strong magnets' net moments 14% too large on average, and gave moments to 13 of 22 that have no magnetic order. Its competing phases and elements may have used any of our builds. Put on one zero, their energies agreed within 0.13 meV per atom in nine of ten, but about one magnetic run in fifty ended in another state."}, "notes": ["The moments are spins alone, and a site's is that within a sphere whose radius is about 0.4 of its atom's shortest bond.", "The values with spin–orbit coupling rest on a further run, with no atom moved and the spins started along c. All the others leave it out.", "Plain r²SCAN's moments in the antiferromagnetic metals that we tested were about right where the measured ones are large, but 1 to 2 μB too high where those are about 2 μB or less. Plain r²SCAN also gives moments, small or large, to many metals that have no magnetic order."], "caution": "Some of these results are doubtful; see the notes after them.", "values": {"magnetic_order": "antiferromagnetic", "kind_of_order_is_decided_in_this_method": true, "net_moment_μB_per_formula_unit": 0.0, "site_moments_μB": {"V": [0.8, -0.8, 0.0]}, "with_spin_orbit": {"sizes_of_spin_moments_μB": {"V": {"from": 0.0, "to": 0.78}}}, "without_it_on_the_same_k_points": {"sizes_of_spin_moments_μB": {"V": {"from": 0.0, "to": 0.81}}}, "list_of_orders": [{"order": "the ground state's order (spins opposed in all of the V–V pairs at 2.41 Å and none at 4.88 Å)", "energy_meV_per_magnetic_atom": -6.1}, {"order": "spins opposed in all of the V–V pairs at 2.41 Å, half at 2.98 Å and none at 4.88 Å (0.5 μB on V)", "energy_meV_per_magnetic_atom": -4.8}, {"order": "spins opposed in all of the V–V pairs at 2.41 Å, half at 2.98 Å and all at 4.88 Å", "energy_meV_per_magnetic_atom": -0.3}, {"order": "no moments", "energy_meV_per_magnetic_atom": 0}]}, "structure": {"cell": {"a": 4.852, "c": 4.888}, "sites": [["Ti", "2e", 0, 0, 0.25], ["V", "4k", 0.2508, 0.5, 0.5], ["Pt", "2c", 0, 0.5, 0]], "relaxed_in": "r²SCAN", "starting_structure": "a calculated one from the Open Quantum Materials Database"}, "ground_state": {"method": "r²SCAN", "program": "dft", "energy_above_hull_meV_per_atom": 16}, "notes_on_the_results": {"notes": ["By their coarse meshes of k-points, the list's energies can be several meV off.", "Another structure of this formula, one from OQMD in space group Ama2, lies 8 meV per atom below the crystal.", "Spins are opposed in all of the V–V pairs at 2.42 Å and in all at 2.43 Å. The spins form alternating (100) layers, 2.4 Å apart. DFT often gives a metal weak moments that the real one lacks, so this one's may not be real.", "This is the lowest state found from 13 collinear starts. The list's distances and energies, per magnetic atom, are from rougher runs with fewer k-points, on the structure relaxed from parallel spins. With the two compared states relaxed and with the full k-points, this state lies 6.2 meV per magnetic atom below the state without moments. The atoms that count as magnetic here are half of the V."]}}